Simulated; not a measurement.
{"formula": "TiNbB4", "space_group": "Immm", "property": "Bader charges", "method": {"name": "r²SCAN, with Bader's analysis of the density", "program": "our DFT code", "known_error": "In our tests on over 100 crystals, our DFT code's and VASP's mean charges of an element differed by 0.01 e in the median, and by about 0.3 e at most, in perchlorates, where our DFT code's match a calculation with all the electrons."}, "notes": ["A Bader charge is not an oxidation state: in a salt it's usually smaller, and in an alloy it also counts how the atoms share the space.", "Our own script averages the atoms' charges, and gives any maximum of the density on a bond between two like atoms of a non-metal or metalloid to those atoms.", "Electrons between the atoms, as in an electride, count as an atom's unless the density has a maximum there."], "structure": {"cell": {"a": 3.068, "b": 5.312, "c": 6.541}, "sites": [["Ti", "2a", 0, 0, 0], ["Nb", "2c", 0.5, 0.5, 0], ["B", "8l", 0, 0.3336, 0.2523]], "relaxed_in": "r²SCAN", "starting_structure": "a calculated one from the Alexandria database"}, "values": {"mean_charges_e": {"Ti": 1.52, "Nb": 1.43, "B": -0.74}, "mean_basin_volumes_Å3": {"Ti": 8.4, "Nb": 11.3, "B": 8.4}}, "ground_state": {"method": "r²SCAN", "program": "our DFT code", "energy_above_hull_meV_per_atom": 0, "magnetic_order": "none"}, "run_times": {"this_property": ["Our DFT code, r²SCAN single point with Bader charges (6 atoms, 1,728 k-points): 13 s on 4 vCPUs (AMD EPYC)."]}}